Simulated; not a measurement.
{"formula": "Cu2V6O15", "space_group": "P-1", "property": "electric field gradients and quadrupole couplings", "method": {"name": "r²SCAN+U (U = 1 eV on V)", "program": "dft", "known_error": "In our tests on 74 crystals, none a known magnet or with a U, 83 quadrupole couplings lay typically 10% from the measured ones, but small ones can be far off, and in four salts with nearly degenerate d orbitals Fe's Mössbauer splittings were mostly 1.6 to 3 times too large."}, "notes": ["The gradients are for atoms at rest. Vzz is the tensor's principal value of largest size. A coupling is the size of eQVzz/h, for the isotope's tabulated quadrupole moment Q (Stone, IAEA, INDC(NDS)-0833, 2021). A site's number counts its element's sites in the structure's order.", "The gradients are those of the magnetic state, whose order, uneven filling of the orbitals or slight distortion can give a site a gradient or an asymmetry that the structure's symmetry forbids. Where it makes a site's atoms differ, the largest is given. An NQR line leaves out the hyperfine field of that order, which would split it.", "The remaining notes are on the crystal's structure and ground state.", "r²SCAN binds monovalent Cu in oxides too weakly against divalent Cu and the metal, by about 0.1 eV for each Cu atom in our test against measurement. So it makes Cu₂O unstable against CuO and Cu, though the real one is stable.", "r²SCAN+U can choose the wrong magnetic order, or give one to a crystal that really has none.", "A U can give moments to a compound with one d electron that really has none, as it does the metal SrVO₃, and VO₂, whose ions really pair."], "caution": "Some of these results are doubtful; see the notes after them.", "values": {"sites": {"Cu": {"Vzz_1e21_V_per_m2": -6.23, "asymmetry": 0.93, "Vzz_axis": "towards a neighbouring O", "isotope": "63Cu", "quadrupole_coupling_size_MHz": 33.1, "highest_NQR_line_MHz": 18.8}, "V1": {"Vzz_1e21_V_per_m2": 4.33, "asymmetry": 0.1, "isotope": "51V", "quadrupole_coupling_size_MHz": 5.45, "highest_NQR_line_MHz": 1.17}, "V2": {"Vzz_1e21_V_per_m2": -4.03, "asymmetry": 0.93, "isotope": "51V", "quadrupole_coupling_size_MHz": 5.06, "highest_NQR_line_MHz": 0.984}, "V3": {"Vzz_1e21_V_per_m2": -3.12, "asymmetry": 0.47, "isotope": "51V", "quadrupole_coupling_size_MHz": 3.92, "highest_NQR_line_MHz": 0.822}, "O1": {"Vzz_1e21_V_per_m2": 3.66, "asymmetry": 0.8, "isotope": "17O", "quadrupole_coupling_size_MHz": 2.27, "highest_NQR_line_MHz": 0.62}, "O2": {"Vzz_1e21_V_per_m2": -3.1, "asymmetry": 0.92, "isotope": "17O", "quadrupole_coupling_size_MHz": 1.92, "highest_NQR_line_MHz": 0.514}, "O3": {"Vzz_1e21_V_per_m2": 3.1, "asymmetry": 0.88, "isotope": "17O", "quadrupole_coupling_size_MHz": 1.92, "highest_NQR_line_MHz": 0.518}, "O4": {"Vzz_1e21_V_per_m2": -4.46, "asymmetry": 0.89, "isotope": "17O", "quadrupole_coupling_size_MHz": 2.76, "highest_NQR_line_MHz": 0.742}, "O5": {"Vzz_1e21_V_per_m2": -1.49, "asymmetry": 0.91, "isotope": "17O", "quadrupole_coupling_size_MHz": 0.922, "highest_NQR_line_MHz": 0.248}, "O6": {"Vzz_1e21_V_per_m2": -4.12, "asymmetry": 1.0, "isotope": "17O", "quadrupole_coupling_size_MHz": 2.55, "highest_NQR_line_MHz": 0.674}, "O7": {"Vzz_1e21_V_per_m2": 1.77, "asymmetry": 0.52, "isotope": "17O", "quadrupole_coupling_size_MHz": 1.1, "highest_NQR_line_MHz": 0.314}, "O8": {"Vzz_1e21_V_per_m2": -1.09, "asymmetry": 0.95, "isotope": "17O", "quadrupole_coupling_size_MHz": 0.676, "highest_NQR_line_MHz": 0.18}}}, "structure": {"cell": {"a": 3.642, "b": 7.798, "c": 10.055, "alpha": 105.78, "beta": 90.5, "gamma": 103.31}, "sites": [["Cu", "2i", 0.4467, 0.0644, 0.352], ["V", "2i", 0.116, 0.2251, 0.1174], ["V", "2i", 0.2843, 0.5745, 0.4064], ["V", "2i", 0.334, 0.6642, 0.0904], ["O", "1a", 0, 0, 0], ["O", "2i", 0.1139, 0.1943, 0.2739], ["O", "2i", 0.1886, 0.3777, 0.9593], ["O", "2i", 0.2433, 0.4837, 0.5722], ["O", "2i", 0.2597, 0.5207, 0.2248], ["O", "2i", 0.3658, 0.7369, 0.9155], ["O", "2i", 0.4009, 0.7991, 0.4659], ["O", "2i", 0.435, 0.8644, 0.2048]], "relaxed_in": "r²SCAN+U (U = 1 eV on V)", "starting_structure": "a calculated one from the Materials Project"}, "ground_state": {"method": "r²SCAN+U", "program": "dft", "energy_above_hull_meV_per_atom": 15, "magnetic_order": "ferromagnetic", "kind_of_order_is_decided_in_this_method": false}, "notes_on_the_results": {"notes": ["By Löwdin's projections, Cu's d orbitals hold 9.57 electrons, and dxy + dx²−y² − (dxz + dyz)/2 − dz² is +0.19, with z along the axis of Vzz. These counts move charge from anions to cations, so they compare only between sites with like neighbours, and to about 0.03 electron. A positive imbalance makes Vzz more positive, but uneven p orbitals, which aren't counted, often outweigh it.", "At V1, V2, V3, O1, O2, O3, O4, O5, O6, O7 and O8, a coarser mesh of k-points may change the gradient by up to a quarter, or by 0.04 × 10²¹ V/m² where it is small.", "Where the asymmetry is near 1, Vzz's sign and axis say little.", "The remaining notes are on the crystal's structure and ground state.", "The magnetic order is undecided, since the lowest states are too close to rank with confidence.", "The electrons with a U may settle in several states, and this is the lowest that a search found in this cell.", "The crystal comes out as a metal with its U, which suits insulators: a U favours moments, and an order of charges or orbitals that would open a gap can be missed."]}, "run_times": {"this_property": ["r²SCAN+U single point with electric field gradients, 2 runs (23 atoms, spin-polarised): 2.9 min (384 k-points) and 3.4 min (720 k-points) on 16 vCPUs (AMD EPYC).", "r²SCAN+U single point (23 atoms, 448 k-points, spin-polarised): 2.5 min on 16 vCPUs (AMD EPYC).", "Together these used 2.4 vCPU-hours."]}}